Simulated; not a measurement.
{"formula": "MgCd7O8", "space_group": "P3m1", "property": "point defect", "of": {"defect": "Cd vacancy", "site": ["Cd", "3d", 0.5026, 0.4974, 0.9916]}, "method": {"name": "r²SCAN supercell at one k-point, searched from several starting structures in PBEsol, corrected for its size, and set against HSE06's band edges", "program": "VASP 6.6.1, with our DFT code for the band edges and the permittivity, and pydefect 0.10.1 for the correction"}, "notes": ["Charges from +4 to −2 were calculated, in a supercell of 96 atoms whose images lie 11.2 Å apart. There, at one mean-value k-point, away from Γ, VASP relaxed 45 defect structures with PBEsol, and then, with r²SCAN, the best at each charge that the defect held. A relaxation stops, often at its first step in the second functional, once it is predicted to gain under 4 meV more in the first or 8 meV in the second, and that gain is counted. One that runs out of steps may have up to 50 meV left. The size correction (after Kumagai and Oba) uses a static permittivity of 9.7 to 11.0 by axis, from our DFT code's perturbation theory with r²SCAN. That functional gives this crystal a direct gap of only 0.51 eV, so the permittivity is a rough one, from a coarse k-mesh that avoids the points of high symmetry. Of three sites it is on the one that is lowest at a charge of −2, by 0.23 and 0.31 eV in PBEsol. Its other charges were started only there, and on another site its levels may differ.", "The remaining notes are on the crystal's structure and ground state.", "The gap of an oxide of Zn, Cd, In or tetravalent Sn in r²SCAN is often half the real one."], "caution": "Some of these results are doubtful; see the notes after them.", "structure": {"cell": {"a": 7.184, "c": 5.597}, "sites": [["Mg", "1a", 0, 0, 0], ["Cd", "1b", "1/3", "2/3", 0.4919], ["Cd", "3d", 0.5026, 0.4974, 0.9916], ["Cd", "3d", 0.8376, 0.1624, 0.498], ["O", "1a", 0, 0, 0.3512], ["O", "1b", "1/3", "2/3", 0.8873], ["O", "3d", 0.5019, 0.4981, 0.3877], ["O", "3d", 0.8464, 0.1536, 0.8947]], "relaxed_in": "r²SCAN", "starting_structure": "a calculated one, made by putting other elements into a structure from the Materials Project or the Crystallography Open Database and relaxing it with the learned potential PET-OMat"}, "values": {"host_band_gap_eV": 1.46, "stable_charges": null, "transition_levels": [{"charges": "+2/0", "above_valence_band_eV": null, "below_conduction_band_eV": null}, {"charges": "0/-1", "above_valence_band_eV": null, "below_conduction_band_eV": null}, {"charges": "-1/-2", "above_valence_band_eV": 1.28, "below_conduction_band_eV": 0.18}], "formation_energy_with_fermi_level_at_valence_band_top_eV": {"+4": 3.52, "+2": 2.99, "+1": 3.65, "0": null, "-1": 4.92, "-2": 6.2}, "formation_energy_with_fermi_level_in_mid_gap_eV": null, "growth_for_these_energies": {"favours_the_defect": "most", "chemical_potentials_from_elements_at_0_K_eV": {"Cd": -1.41}, "in_equilibrium_with": ["the phases into which the crystal would decompose, in its place", "O₂ gas at 1000 K and 1 bar", "solid CdO from the Materials Project"]}, "opposite_growth": {"chemical_potentials_from_elements_at_0_K_eV": {"Cd": 0.0}, "in_equilibrium_with": ["the phases into which the crystal would decompose, in its place", "elemental Cd"], "adds_to_formation_energy_eV": 1.41}, "unpaired_electrons": {"+2": 0, "0": 0, "-1": 1, "-2": 0}}, "ground_state": {"method": "r²SCAN", "program": "our DFT code", "energy_above_hull_meV_per_atom": 89, "magnetic_order": "none"}, "notes_on_the_results": {"notes": ["Aligned by the mean electrostatic potential, HSE06's valence-band top lies 0.67 eV below r²SCAN's, and its conduction-band bottom 0.30 eV above r²SCAN's, whose gap is 0.49 eV with the supercell's settings. Unless it is said below, a deep level stays put while those edges move, so its depth changes by that edge's shift.", "It isn't clear whether one of its orbitals shifts with a band edge from r²SCAN to HSE06, which leaves its donor level and its acceptor level unsettled.", "At a charge of −2, its 4 nearest O (at first 2.19 to 2.22 Å away) move by up to 0.7 Å outwards. At a charge of −1, with one unpaired electron and 48% of the atoms' spin on two O, its 4 nearest O (at first 2.19 to 2.22 Å away) move by 0.1 to 0.7 Å outwards. At a charge of +2, one O atom nearby moves 2.2 Å, into the empty site, and then has 2 O at 1.49 Å.", "At a charge of 0 it or the atoms near it can rearrange, but the best such structure that was found misses being stable by 0.14 eV where it comes nearest: one O atom nearby moves 1.3 Å, and then has 1 O at 1.54 Å, while one other O atom moves 0.7 Å.", "These energies put the crystal 89 meV per atom above its competing phases of other formulas, so it is taken as level with them, which narrows the chemical potentials' range or fixes them.", "At a charge of +2 the defect can capture an electron from the conduction-band bottom, which frees 0.80 eV. Its luminescence isn't settled, since with the atoms held the charge of +1 didn't stay on the defect, so these numbers are only for information. The atoms then rearrange, by 14.4 amu^½ Å in mass-weighted distance, and give 0.90 eV to phonons, which is more than that, so it gives off no light. Of that relaxation, 0.16 eV is the correction for the cell's size, mostly for the ions' polarisation beyond it. The motion and its forces are only those within the cell. An atom moves by 1.5 Å or more, so that distance is too long if a like site lies nearer. By the forces that set off that motion, the phonons' mean energy is 8 meV, and so the Huang–Rhys factor is 107. The two states' parabolas cross 0.00 eV up, which is the classical barrier to capture without light. Any error in HSE06's gap passes into these energies. This capture is at the level (+2/+1), 0.66 eV above the valence-band top and 0.80 eV below the conduction-band bottom. That isn't among the levels above, since the state at a charge of +1 misses being stable by 0.02 eV where it comes nearest. In that state, with one unpaired electron and 81% of the atoms' spin on two O, one O atom nearby moves 2.0 Å, into the empty site, and then has 1 O at 1.38 Å.", "At a charge of 0 or above, the vacancy's holes can bond the anions around it in many ways. So further starting structures brought those anions together, or moved one towards the empty site. The most promising new structures, if any, were also relaxed in r²SCAN, and count where it finds them clearly lower. A still lower one isn't ruled out. That near the conduction-band bottom, and at so high a charge, (−1/−2) may not lie in the gap at all, given the error of the correction for the cell's size.", "The closed shell at a charge of 0 came out unstable beside a stable open one, from whose structure it wasn't started. So a lower form or spin of it may have been missed, and its energy and levels aren't settled. That charge may be the lowest in mid-gap, so the energy there isn't settled.", "These numbers aren't settled, and are only for information. The charges that came out stable are +2, −1 and −2. With the Fermi level at the valence-band top, the formation energy came out at 3.05 eV at a charge of +3 and 4.42 eV at 0. Counted from the valence-band top, the runs put the level (+2/−1) at 0.64 eV. In mid-gap the formation energy came out at 4.19 eV.", "O₂ is taken as no richer than at 1000 K and 1 bar, and all else is at 0 K. No growth is in equilibrium with so unstable a crystal. Its own atoms' chemical potentials are on average 0.09 eV higher than those that are used, and one element's may be many times that, which would shift the formation energies, but not the levels.", "The size correction reaches 2.1 eV, so the energy at a charge of +4 is less sure. The level (−1/−2) lies inside r²SCAN's own conduction band, and would leave the gap if it moved with that edge to HSE06's. Only the nearest neighbours are listed, so longer bonds may be left out."], "on_the_method": {"known_error": "This sort of defect wasn't checked systematically, but donors' levels deeper than 0.1 eV were 0.4 eV from measured ones on average, and anion vacancies' 0.6 eV; formation energies were 0.5 eV off for Schottky and Frenkel pairs, nearly all in halides, and a like calculation of neutral oxygen vacancies was 0.8 eV off."}}, "run_times": {"this_property": ["Our DFT code, r²SCAN single point (16 atoms, 48 k-points): 10 s on 4 vCPUs (Intel Xeon).", "Our DFT code, HSE06 single point (16 atoms, 80 k-points): 66 s on 16 vCPUs (AMD EPYC).", "Our DFT code, r²SCAN single point with band energies (16 atoms, 96 k-points, bands at 4 k-points): 20 s on 4 vCPUs (AMD EPYC).", "Our DFT code, r²SCAN DFPT permittivity and Born charges with their ground state (16 atoms, 36 k-points): 3.5 min on 16 vCPUs (AMD EPYC).", "Our DFT code, r²SCAN DFPT Γ-point phonons with their ground state (16 atoms, 36 k-points): 27 min on 16 vCPUs (AMD EPYC).", "pydefect, finite-size charge corrections, 54 runs: 2 to 7 s each on 4 vCPUs (AMD EPYC), summing to 2.3 min.", "Its runs, timed or not, include those on the perfect crystal, and any on an element, but not those behind its hull of competing phases."]}}